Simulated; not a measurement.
{"formula": "Cs2AgBaBr5", "space_group": "Cmc2_1", "property": "electric field gradients and quadrupole couplings", "method": {"name": "r²SCAN+rVV10", "program": "dft", "known_error": "In our tests on 74 crystals, 83 quadrupole couplings of various elements lay typically 10% from the measured ones, and within 25% four times in five, though small ones can be far off."}, "notes": ["The gradients are for atoms at rest. Vzz is the tensor's principal value of largest size. A coupling is the size of eQVzz/h, for the isotope's tabulated quadrupole moment Q (Stone, IAEA, INDC(NDS)-0833, 2021). A site's number counts its element's sites in the structure's order.", "The remaining notes are on the crystal's structure and ground state.", "r²SCAN+rVV10 puts Cu's and Ag's filled d levels too high, so such a compound's gap is typically 1 to 2 eV too narrow, and can close."], "caution": "Some of these results are doubtful; see the notes after them.", "values": {"sites": {"Cs1": {"Vzz_1e21_V_per_m2": 3.68, "asymmetry": 0.87, "isotope": "133Cs", "quadrupole_coupling_size_MHz": 0.305, "highest_NQR_line_MHz": 0.06}, "Cs2": {"Vzz_1e21_V_per_m2": 3.7, "asymmetry": 0.36, "isotope": "133Cs", "quadrupole_coupling_size_MHz": 0.307, "highest_NQR_line_MHz": 0.065}, "Ag": {"Vzz_1e21_V_per_m2": 6.39, "asymmetry": 0.35}, "Ba": {"Vzz_1e21_V_per_m2": 5.03, "asymmetry": 0.55, "isotope": "137Ba", "quadrupole_coupling_size_MHz": 28.7, "highest_NQR_line_MHz": 15.1}, "Br1": {"Vzz_1e21_V_per_m2": 16.1, "asymmetry": 0.28, "Vzz_axis": "along a", "isotope": "79Br", "quadrupole_coupling_size_MHz": 120, "highest_NQR_line_MHz": 61.0}, "Br2": {"Vzz_1e21_V_per_m2": -5.22, "asymmetry": 0.34, "Vzz_axis": "at 88° to its shortest bond (to Ba)", "isotope": "79Br", "quadrupole_coupling_size_MHz": 39.0, "highest_NQR_line_MHz": 19.8}, "Br3": {"Vzz_1e21_V_per_m2": 5.46, "asymmetry": 0.32, "Vzz_axis": "towards a neighbouring Ag", "isotope": "79Br", "quadrupole_coupling_size_MHz": 40.8, "highest_NQR_line_MHz": 20.7}, "Br4": {"Vzz_1e21_V_per_m2": 1.82, "asymmetry": 0.77, "Vzz_axis": "towards a neighbouring Ba", "isotope": "79Br", "quadrupole_coupling_size_MHz": 13.6, "highest_NQR_line_MHz": 7.44}, "Br5": {"Vzz_1e21_V_per_m2": 16.6, "asymmetry": 0.0, "Vzz_axis": "towards a neighbouring Ag", "isotope": "79Br", "quadrupole_coupling_size_MHz": 124, "highest_NQR_line_MHz": 61.9}}}, "structure": {"cell": {"a": 4.776, "b": 19.835, "c": 14.478}, "sites": [["Cs", "4a", 0, 0.1115, 0], ["Cs", "4a", 0, 0.1269, 0.3517], ["Ag", "4a", 0, 0.4614, 0.273], ["Ba", "4a", 0, 0.1869, 0.6629], ["Br", "4a", 0, 0.0246, 0.686], ["Br", "4a", 0, 0.2959, 0.0176], ["Br", "4a", 0, 0.319, 0.3153], ["Br", "4a", 0, 0.3447, 0.6755], ["Br", "4a", 0, 0.4878, 0.9407]], "relaxed_in": "r²SCAN+rVV10", "starting_structure": "a calculated one from the Alexandria database"}, "ground_state": {"method": "r²SCAN+rVV10", "program": "dft", "energy_above_hull_meV_per_atom": 41, "magnetic_order": "none"}, "notes_on_the_results": {"notes": ["By Löwdin's projections, Br1's p orbital along the axis of Vzz holds 1.78 electrons, and the two across it 1.85 each on average; Br3's p orbital along the axis of Vzz holds 1.81 electrons, and the two across it 1.82 each on average; Br5's p orbital along the axis of Vzz holds 1.78 electrons, and the two across it 1.83 each on average. These counts move charge from anions to cations, so they compare only between sites with like neighbours, and to about 0.03 electron. In our tests an imbalance of under 0.2 electron followed the gradient poorly.", "Where the asymmetry is near 1, Vzz's sign and axis say little."]}, "run_times": {"this_property": ["r²SCAN+rVV10 single point with electric field gradients (18 atoms, 81 k-points): 32 s on 16 vCPUs (Intel Xeon).", "r²SCAN+rVV10 single point (18 atoms, 81 k-points): 50 s on 16 vCPUs (Intel Xeon).", "Together these used 22 vCPU-minutes."]}}